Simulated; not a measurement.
{"formula": "MgSe", "space_group": "R3m", "property": "spin–orbit splittings at the band edges", "method": {"name": "r²SCAN with spin–orbit coupling", "program": "dft", "known_error": "In our tests on 11 semiconductors with no atom heavier than tellurium, r²SCAN's split-off energies were typically 5% under the measured ones (in Carrier and Wei, arXiv:cond-mat/0403409), while its gaps are usually too narrow, and its spin splittings have had only one test against measurement (Sakano et al., arXiv:1205.3005)."}, "notes": ["The bands, and so the gap, were made self-consistent with spin–orbit coupling, with no atom moved.", "The remaining notes are on the crystal's structure and ground state.", "The gap in r²SCAN+rVV10 is typically 20 to 30% too narrow, by our tests."], "values": {"r²SCAN_gap_without_the_coupling_eV": 3.39, "r²SCAN_gap_with_the_coupling_eV": 3.28, "valence_top_at": "Γ", "conduction_bottom_at": "Γ", "valence_spin_splitting_meV": 0, "valence_spin_splitting_coefficient_α_eV_Å": "under 0.05", "conduction_spin_splitting_meV": 0, "conduction_spin_splitting_coefficient_α_eV_Å": "under 0.05"}, "measured": ["Measured on MgSe (zinc blende, F-43m): band gap 4.05 eV (300 K)."], "structure": {"cell": {"a": 4.202, "c": 30.66}, "sites": [["Mg", "3a", 0, 0, 0], ["Mg", "3a", 0, 0, 0.2218], ["Mg", "3a", 0, 0, 0.4443], ["Se", "3a", 0, 0, 0.0838], ["Se", "3a", 0, 0, 0.3058], ["Se", "3a", 0, 0, 0.5281]], "relaxed_in": "r²SCAN+rVV10", "starting_structure": "a calculated one from the Alexandria database"}, "ground_state": {"method": "r²SCAN+rVV10", "program": "dft", "energy_above_hull_meV_per_atom": 20, "magnetic_order": "none"}, "notes_on_the_results": {"notes": ["Without the coupling, the valence edge at Γ has three levels within 42 meV. With it, the second pair of levels there lies 29 meV lower than the first, and the third 340 meV lower. The closest fit to one threefold level has a split-off energy of 324 meV. That doesn't count as a value, since without the coupling another level lies 318 meV lower, and the coupling here may be strong enough to mingle the two.", "Without the coupling, the conduction edge isn't a threefold level that lies clear of the other bands, so it gets no split-off energy.", "Spins at the valence edge: the band's two branches lie within 1 meV of each other. Near Γ they have no splitting that is linear in k, or one with a coefficient under 0.05 eV Å.", "Spins at the conduction edge: the band's two branches lie within 1 meV of each other. Near Γ they have no splitting that is linear in k, or one with a coefficient under 0.05 eV Å.", "The remaining notes are on the crystal's structure and ground state.", "The crystal lies 20 meV per atom above another structure of this formula, a measured one (COD 9008673) in space group Fm-3m."]}, "run_times": {"this_property": ["r²SCAN single point, 2 runs (6 atoms): 6 s (100 k-points) and 9 s (338 k-points) on 4 vCPUs (AMD EPYC).", "r²SCAN single point with band energies, 2 runs (6 atoms, 100 k-points): 5 s (bands at 3 k-points) and 9 s (bands at 59 k-points) on 4 vCPUs (AMD EPYC).", "r²SCAN+SOC single point with band energies (6 atoms, 100 k-points, with a search for the band edges over many further k-points): 14 s on 16 vCPUs (AMD EPYC).", "Together these used 5.7 vCPU-minutes."]}}